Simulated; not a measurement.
{"formula": "TmPO4", "space_group": "I4_1/amd", "property": "the electronic and static permittivities, Born charges and optical vibrations at Γ", "method": {"name": "the dielectric response, starting from the crystal as relaxed in r²SCAN+rVV10", "program": "our DFT code", "run_in": "r²SCAN+rVV10", "as_run": ["Our DFT code calculated the response to a field by perturbation theory in r²SCAN, and the vibrations at Γ from displacements in r²SCAN+rVV10, for the relaxed crystal."], "by_quantity": ["birefringence: r²SCAN, of the electrons alone, at long wavelengths; in size", "electronic permittivity: r²SCAN", "refractive index: r²SCAN, of the electrons alone, at long wavelengths"], "in_general": "Perturbation theory gives the electronic permittivity and, except in most magnets, the Born charges. Where it can't take the ground state's functional, another stands in. Harmonic vibrations give the ions' part. Against measurements, r²SCAN's electronic permittivity was typically 5% off (HSE06's 2%), at worst 31% high or 66% low, and the top frequency 3%. Across 120 crystals, r²SCAN's static permittivity was typically 4% off below 20, and 21% above. Our DFT code gives the electrons' response and force constants. A repeat uses VASP. Our own scripts take slopes where runs give only forces or Berry phases, impose symmetry and sum rules, find the modes, and apply Gonze and Lee's formulas.", "caveats": ["Our PAW files hold the 4f electrons of Tm in the core, as those of a trivalent ion, so its 4f moments and levels are left out unless a method treats that shell by name."]}, "notes": ["Our DFT code calculated the response to a field by perturbation theory in r²SCAN, and the vibrations at Γ from displacements in r²SCAN+rVV10, for the relaxed crystal."], "values": {"electronic_permittivity": "3.12 (in r²SCAN)", "static_permittivity": 8.3, "refractive_index": "1.767 (in r²SCAN)", "birefringence": "0.091 (in r²SCAN)", "lowest_optical_vibration_at_Γ_in_cm⁻¹": 113, "highest_vibration_at_Γ_without_the_longitudinal_shift_in_cm⁻¹": 1075, "highest_vibration_at_Γ_with_the_longitudinal_shift_in_cm⁻¹": 1200}, "structure": {"origin_choice": 2, "cell": {"a": 6.775, "c": 5.94}, "sites": [["Tm", "4a", 0, 0.75, 0.125], ["P", "4b", 0, 0.25, 0.375], ["O", "16h", 0, 0.0729, 0.2128]], "relaxed_in": "r²SCAN+rVV10", "starting_structure": "a measured one from the Crystallography Open Database"}, "notes_on_the_results": {"notes": ["Electronic permittivity ε∞, with the ions held: 3.02 in the plane of a and b and 3.34 along c, with a mean of 3.12. Well below the gap and above the vibrations, the mean gives a refractive index of 1.767, and the birefringence is 0.091, with the higher index for a field along c.", "Born charges in e, as means over directions: Tm +3.90, P +3.73 (principal values +3.41, +3.41 and +4.35), O −1.91 (principal values −2.88, −1.78 and −1.05).", "Static permittivity, with the ions free and the cell held: 7.89 in the plane of a and b and 9.19 along c, with a mean of 8.32. Of the 5.20 that the ions add to the mean, 2.40 comes from the vibration at 209 cm⁻¹ (kinetic energy 49% O, 34% Tm and 16% P), 1.56 from that at 269 cm⁻¹ (55% O, 35% Tm and 10% P) and 0.53 from that at 999 cm⁻¹ (60% O and 40% P). The polar vibrations' mean frequency, weighted by what each adds and taken over inverse squares, is 256 cm⁻¹.", "Optical vibrations at Γ, without the longitudinal shift, run from 113 to 1075 cm⁻¹, and number 33. The lowest one's kinetic energy is 100% O, and the highest one's 61% O and 39% P. With the field that a long polar wave brings, the highest frequency in any direction is 1200 cm⁻¹, and that vibration's kinetic energy is 53% O and 46% P."]}, "run_times": {"this_calculation": ["Our DFT code, r²SCAN+rVV10 finite-difference Γ-point phonons with their ground state (12 atoms, 4×4×4 k-mesh): 1.8 min on 16 vCPUs (AMD EPYC).", "Our DFT code, r²SCAN DFPT permittivity and Born charges with their ground state (12 atoms, 4×4×4 k-mesh): 43 s on 4 vCPUs (AMD EPYC).", "Together these used 31 vCPU-minutes."]}}